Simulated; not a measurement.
{"formula": "CrTaO4", "space_group": "P2/c", "property": "magnetic ground state among collinear orders", "method": {"name": "r²SCAN+U (U = 1 eV on Cr)", "program": "dft", "known_error": "On oxides and halides with a U in our tests, it told rightly whether a magnet has a net moment or is an antiferromagnet in 158 of 184, missed measured ordered moments by 0.3 μB on average, and gave an order to 10 of 11 that really have none. Its competing phases and elements may have used one too. Put on one zero, their energies agreed within 0.13 meV per atom in nine of ten, but about one magnetic run in fifty ended in another state."}, "notes": ["The moments are spins alone, and a site's is that within a sphere whose radius is about 0.4 of its atom's shortest bond.", "The values with spin–orbit coupling rest on a further run, with no atom moved and the spins started along c. All the others leave it out.", "In our tests on oxides, the gap in r²SCAN with a U missed measured ones by 0.5 eV on average, and was about as often too wide as too narrow."], "caution": "Some of these results are doubtful; see the notes after them.", "values": {"magnetic_order": "antiferromagnetic", "kind_of_order_is_decided_in_this_method": true, "net_moment_μB_per_formula_unit": 0.0, "site_moments_μB": {"Cr": [2.44, -2.44]}, "with_spin_orbit": {"sizes_of_spin_moments_μB": {"Cr": 2.44}}, "without_it_on_the_same_k_points": {"sizes_of_spin_moments_μB": {"Cr": 2.44}}, "list_of_orders": [{"order": "the ground state's order (spins opposed in none of the Cr–Cr pairs at 3.01 Å, all at 4.58 Å, none at 4.65 Å and none at 5.58 Å)", "energy_meV_per_magnetic_atom": -1.8}, {"order": "spins opposed in none of the Cr–Cr pairs at 3.01 Å, none at 4.58 Å, all at 4.65 Å and all at 5.58 Å", "energy_meV_per_magnetic_atom": -1.5}, {"order": "spins opposed in none of the Cr–Cr pairs at 3.01 Å, all at 4.58 Å, all at 4.65 Å and all at 5.58 Å", "energy_meV_per_magnetic_atom": -0.8}, {"order": "parallel spins", "energy_meV_per_magnetic_atom": 0}, {"order": "spins opposed in all of the Cr–Cr pairs at 3.01 Å, all at 4.58 Å, none at 4.65 Å and all at 5.58 Å", "energy_meV_per_magnetic_atom": 2.7}]}, "structure": {"cell": {"a": 4.585, "b": 5.579, "c": 5.015, "beta": 90.54}, "sites": [["Cr", "2e", 0, 0.149, 0.25], ["Ta", "2f", 0.5, 0.6739, 0.25], ["O", "4g", 0.2292, 0.1139, 0.9174], ["O", "4g", 0.2733, 0.3856, 0.4204]], "relaxed_in": "r²SCAN+U (U = 1 eV on Cr)", "starting_structure": "a calculated one from the Alexandria database"}, "ground_state": {"method": "r²SCAN+U", "program": "dft", "energy_above_hull_meV_per_atom": 0}, "notes_on_the_results": {"notes": ["By their coarse meshes of k-points, the list's energies can be several meV off.", "Spins are parallel out to 3.01 Å, and opposed in all of the Cr–Cr pairs at 4.58 Å and in none at 4.65 Å. The spins form alternating (100) layers, 4.6 Å apart.", "This is the lowest state found from 13 collinear starts. The list's distances and energies, per Cr, are from rougher runs with fewer k-points, on the structure relaxed from parallel spins. With the full k-points, and relaxed only where that promised a gain, this state lies 1.8 meV per Cr below parallel spins. Relaxing this order promised next to no gain, so its structure is the one to which the parallel start relaxed. The list leaves out further states, from +1.3 up."]}}